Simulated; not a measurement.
{"formula": "EuBiW2O9", "space_group": "Pnma", "property": "a calculation that gave no result", "of": "relaxed structure and ground state", "method": {"name": "LAK", "program": "VASP 6.6.1", "in_general": "The crystal is relaxed with density functional theory in VASP, a plane-wave PAW code, using LAK, a meta-GGA functional, with spin. DFT starts from a learned potential's guess (PET-MAD or PET-OMat) where that lies near the starting structure, and from the starting structure too where the guess goes far. A few collinear magnetic orders are tried wherever a moment survives, and the relaxation keeps the starting symmetry unless such an order lowers it. All this is at 0 K, for perfectly ordered crystals, without zero-point energy, spin–orbit coupling, a Hubbard U or long-range dispersion forces. VASP gives the energies, forces and stresses, and our own optimiser moves the atoms and the cell, with the stress corrected for the finite cutoff."}, "notes": ["Its times may leave out other runs that it had begun."], "structure": {"relaxed_in": null, "starting_structure": "a measured one from the Crystallography Open Database", "before_relaxation": {"space_group": "Pnma", "cell": {"a": 32.295, "b": 5.652, "c": 3.985}, "sites": [["Eu", "4c", 0.1667, 0.25, 0.2364], ["Bi", "4c", 0.0276, 0.25, 0.794], ["W", "4c", 0.294, 0.25, 0.3002], ["W", "4c", 0.422, 0.25, 0.7976], ["O", "4c", 0.2414, 0.25, 0.226], ["O", "4c", 0.2984, 0.25, 0.742], ["O", "4c", 0.4269, 0.25, 0.243], ["O", "8d", 0.0281, 0.5237, 0.2357], ["O", "8d", 0.1114, 0.5047, 0.2329], ["O", "8d", 0.1788, 0.0254, 0.7294]]}}, "notes_on_the_results": {"notes": ["It was stopped before it finished."]}, "run_times": {"this_calculation": ["The learned potential PET-OMat, first guess at the structure, which DFT may not use (52 atoms): 15 s on 4 vCPUs (AMD EPYC).", "VASP, LAK single point, unfinished (52 atoms, 18 k-points, spin-polarised, light settings): 6.0 h on 16 vCPUs (AMD EPYC).", "VASP, LAK single point (52 atoms, 18 k-points, spin-polarised, light settings): 3.7 h on 16 vCPUs (AMD EPYC).", "The learned potential PET-OMat, finite-difference Hessian to precondition DFT's relaxation (52 atoms): 18 s on 4 vCPUs (AMD EPYC).", "VASP, LAK relaxation, with its SCF unconverged, 2 runs (52 atoms, 18 k-points, spin-polarised): 3.6 to 4.3 h each on 32 vCPUs (AMD EPYC).", "VASP, check of an input that wasn't run, unfinished: 2 s on 32 vCPUs (AMD EPYC).", "Together these used 406 vCPU-hours."]}}